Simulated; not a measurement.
{"material": "amorphous SiO₂/largely crystalline HfO₂ with an oxide layer of 75% Ga and 25% Al", "family": "dipole layers between amorphous silica and largely crystalline hafnia", "design": {"dopant": "Al", "codopant": "Ga", "share": 75}, "added_cations_1e14_per_cm2": {"Al": 1.81, "Ga": 5.44}, "method": "Learned potentials made this structure. NEP89 quenched the two films, and PET-MAD relaxed them, and then, with every mass set to 25 u, melted the middle of the stack at 5000 K, held it at 3200 K for 4.5 ps, cooled it to 1400 K in 9 ps and then to 100 K, and relaxed it. r²SCAN at 500 eV (PAW, Γ point, dipole correction) then relaxed it for up to 12 steps, towards 0.12 eV/Å. Atoms tagged 0 stayed where the potentials put them, and those tagged 2 moved as one body. The undoped stacks' and crystalline oxides' values were calculated beforehand in the DFT code, with the same PAW files. A threshold shift is the vacuum step of a blank, which is the same stack with a layer of HfO₂, less this stack's.", "check_against_measurements": "This method missed its check: for six elements, differences between mean shifts were 0.32 V off, where 0.25 was allowed and predicting no change gives 0.44. That supports a large change's direction, and not its size. The other quantities are unchecked. Measured with Al alone, in other stacks: +40 mV for each 10¹⁴/cm² (Suarez-Segovia et al., IEEE Electron Device Letters), and +0.12 V for 0.56 nm of its oxide (Zheng et al., IEEE Transactions on Electron Devices, 2022). No measured shift was compared for Ga.", "limits": "There is no silicon channel, gate metal or fixed charge, and the layer was put at the interface by hand. The potentials have no explicit long-range electrostatics. PET-MAD's energies favour large dipoles more than r²SCAN's do, so it probably exaggerates differences between layers. The slab's free faces can set its gap. The melt's height is fixed by an assumed volume for each oxide, which the added thickness mostly repeats.", "note": "This is one small glass. Its step scatters from glass to glass by 0.6 to 1.2 V, depending on the layer, so only the mean of many is a prediction. A state's shares are as the DFT code divides it among the atoms, and another division would give other shares.", "zero_of_the_shifts": "The blank only adds HfO₂ to HfO₂, which should shift nothing, yet its vacuum step lies 0.26 ± 0.05 V from that of the stack with no layer, for an unknown cause. So the zero of these shifts is unsure by about that much, and those from the blank were mostly more negative than the measured ones.", "threshold_shift_of_all_cells_V": {"mean": 0.098, "standard_error": 0.073, "cells": 128, "mean_from_the_stack_with_no_layer": 0.363}, "r2SCAN": {"vacuum_step_hafnia_less_silica_eV": -2.129, "slab_gap_eV": 4.151, "highest_filled_state_shares": {"O": 0.95, "Si": 0.0, "Hf": 0.01, "Ga": 0.04, "Al": 0.0}, "lowest_empty_state_shares": {"O": 0.42, "Si": 0.0, "Hf": 0.51, "Ga": 0.07, "Al": 0.0}, "threshold_shift_V": 0.271, "largest_force_left_eV_per_angstrom": 0.096, "dopants": {"Al": {"effective_coordination_number": 3.95, "oxygen_bond_angstrom": 1.772, "share_of_its_oxygens_on_Si": 0.12, "share_of_its_oxygens_on_Hf": 0.75}, "Ga": {"effective_coordination_number": 3.83, "oxygen_bond_angstrom": 1.853, "share_of_its_oxygens_on_Si": 0.29, "share_of_its_oxygens_on_Hf": 0.62}}, "Si_O_Si_bridges": 45, "oxygens_on_one_Si": 6, "O_O_bonds": 0}, "structure_from_the_learned_potentials": {"cell_angstrom": [10.5, 10.5, 29.0], "elements": "O O Si O Si O O O O O Si Si O O O O O O O Si O O Si O O O O O Si O O O O Si O Si O Si O O Si O O O Si O O O Si O Si Si Si Si Si O O O O O O O O O Si Si Si Si O Si O Si Hf O O O Hf Hf O O O O O O Hf Hf O O O O O O O O O O O O O O O Hf Hf O O Hf Hf O O Hf Hf O O O Hf O O Hf Hf Hf O Hf O O O O O Hf O O Hf Hf O Hf O O O O Hf Hf O O Hf Hf O Ga Ga O O O O O Al Ga O Ga O Ga O Ga O Al O O", "tags": "00010011011110000011101100110101000001010110010010111111110011111000000011221221212122212111122122222211211112222122112211212112221121111212111211111111111111111111", "positions_angstrom": [[3.497, 2.172, 6.452], [4.709, 10.22, 8.779], [0.591, 2.062, 8.814], [7.435, 2.558, 9.336], [2.102, 1.363, 6.462], [1.678, 7.81, 5.354], [0.72, 2.192, 10.39], [1.982, 2.385, 12.554], [9.574, 1.588, 8.47], [8.8, 0.444, 10.622], [6.983, 3.976, 9.869], [9.53, 5.17, 11.467], [5.718, 3.867, 10.895], [1.025, 2.388, 5.796], [9.637, 4.157, 6.545], [4.038, 8.484, 6.006], [7.383, 0.137, 8.421], [5.687, 0.768, 6.612], [4.703, 8.283, 11.06], [5.033, 5.178, 11.567], [10.34, 6.05, 10.382], [10.448, 8.305, 9.087], [4.756, 1.03, 9.826], [8.297, 4.489, 10.666], [1.365, 6.654, 7.734], [8.922, 6.267, 8.165], [6.31, 6.172, 11.719], [2.344, 7.851, 10.004], [2.509, 8.99, 6.112], [8.173, 7.533, 10.323], [2.26, 10.498, 5.587], [3.584, 1.151, 10.936], [4.19, 7.248, 8.382], [8.236, 1.189, 9.289], [9.948, 6.637, 5.819], [6.011, 10.142, 7.753], [7.526, 5.428, 6.125], [3.875, 7.342, 9.978], [5.747, 3.474, 6.526], [5.274, 10.198, 12.86], [4.978, 2.168, 7.066], [0.746, 1.489, 16.062], [10.485, 4.093, 12.171], [4.911, 2.234, 8.709], [9.001, 5.64, 6.673], [7.042, 8.389, 12.515], [5.216, 6.1, 6.486], [1.629, 1.094, 8.01], [0.513, 2.583, 11.934], [0.963, 3.523, 8.174], [5.436, 8.646, 12.464], [9.462, 7.069, 9.449], [6.239, 0.956, 12.437], [2.716, 0.93, 12.316], [7.643, 7.075, 11.791], [4.029, 5.827, 10.472], [4.221, 5.114, 12.939], [1.89, 10.105, 12.078], [6.573, 4.87, 8.579], [2.074, 9.091, 7.664], [7.712, 0.556, 12.924], [6.078, 0.974, 10.806], [10.032, 1.543, 12.666], [5.658, 2.216, 13.245], [9.145, 0.245, 12.205], [6.244, 4.941, 6.972], [4.938, 7.596, 7.014], [1.471, 7.997, 8.66], [6.199, 8.6, 7.286], [1.042, 6.544, 6.135], [1.518, 5.007, 5.852], [0.704, 3.779, 6.571], [9.86, 9.187, 19.478], [3.275, 7.103, 18.82], [6.268, 6.478, 21.831], [9.768, 3.955, 21.641], [6.408, 3.912, 19.451], [8.017, 5.362, 22.123], [8.013, 9.242, 23.577], [2.951, 1.983, 18.957], [6.267, 3.953, 21.639], [8.31, 8.091, 18.839], [2.767, 6.477, 21.832], [2.864, 0.494, 16.891], [4.516, 5.363, 22.123], [1.016, 0.115, 22.109], [8.02, 6.803, 23.643], [8.225, 2.764, 19.598], [9.766, 1.234, 21.823], [1.9, 7.244, 13.304], [6.211, 5.009, 17.753], [1.128, 10.486, 20.011], [5.882, 7.236, 18.924], [4.514, 9.243, 23.581], [4.517, 6.802, 23.646], [0.693, 7.771, 20.01], [6.264, 9.206, 21.627], [4.515, 3.989, 23.592], [9.767, 6.48, 21.821], [4.515, 1.547, 23.638], [9.767, 9.209, 21.625], [6.268, 7.952, 23.214], [5.356, 9.016, 15.752], [4.492, 10.077, 19.71], [2.767, 9.203, 21.627], [7.691, 6.517, 17.703], [9.725, 4.152, 19.496], [7.956, 5.264, 19.962], [1.414, 9.448, 14.975], [1.016, 5.363, 22.122], [9.767, 7.95, 23.208], [1.018, 3.989, 23.594], [1.016, 1.546, 23.64], [4.539, 4.701, 19.98], [2.767, 7.952, 23.214], [2.766, 1.23, 21.822], [7.945, 10.422, 19.919], [4.61, 0.813, 17.974], [9.767, 2.696, 23.221], [6.266, 2.696, 23.219], [1.304, 9.184, 17.915], [2.758, 3.893, 19.504], [8.015, 3.989, 23.595], [0.372, 2.841, 18.335], [2.765, 3.953, 21.638], [6.171, 7.356, 16.415], [4.799, 8.005, 13.838], [4.515, 0.114, 22.107], [1.012, 6.802, 23.643], [6.266, 1.23, 21.825], [1.252, 0.946, 18.137], [4.565, 6.393, 17.505], [8.016, 1.547, 23.642], [2.376, 8.579, 19.636], [1.072, 4.881, 20.015], [5.849, 2.166, 18.612], [6.05, 9.8, 17.658], [1.015, 9.242, 23.58], [2.376, 4.558, 15.9], [8.016, 0.116, 22.108], [1.237, 6.561, 16.289], [9.447, 5.287, 17.881], [6.383, 9.022, 19.475], [2.766, 2.696, 23.217], [8.826, 6.217, 12.517], [3.517, 6.601, 13.755], [1.071, 8.865, 13.148], [3.388, 3.0, 15.41], [9.838, 9.365, 12.663], [8.316, 2.256, 16.844], [5.216, 0.63, 15.852], [3.736, 5.922, 15.491], [10.136, 5.857, 16.331], [1.816, 8.286, 16.363], [3.723, 8.344, 16.516], [4.597, 1.893, 14.657], [0.257, 4.266, 15.721], [8.246, 1.326, 18.452], [8.751, 6.824, 16.059], [9.982, 2.748, 16.476], [3.189, 0.786, 13.934], [2.033, 0.588, 15.305], [9.772, 0.274, 18.183], [3.126, 4.689, 17.69]]}, "structure_after_r2SCAN": {"cell_angstrom": [10.5, 10.5, 29.0], "elements": "O O Si O Si O O O O O Si Si O O O O O O O Si O O Si O O O O O Si O O O O Si O Si O Si O O Si O O O Si O O O Si O Si Si Si Si Si O O O O O O O O O Si Si Si Si O Si O Si Hf O O O Hf Hf O O O O O O Hf Hf O O O O O O O O O O O O O O O Hf Hf O O Hf Hf O O Hf Hf O O O Hf O O Hf Hf Hf O Hf O O O O O Hf O O Hf Hf O Hf O O O O Hf Hf O O Hf Hf O Ga Ga O O O O O Al Ga O Ga O Ga O Ga O Al O O", "tags": "00010011011110000011101100110101000001010110010010111111110011111000000011221221212122212111122122222211211112222122112211212112221121111212111211111111111111111111", "positions_angstrom": [[3.497, 2.172, 6.452], [4.709, 10.22, 8.779], [0.591, 2.062, 8.814], [7.416, 2.54, 9.363], [2.102, 1.363, 6.462], [1.678, 7.81, 5.354], [0.65, 2.206, 10.387], [1.928, 2.361, 12.494], [9.574, 1.588, 8.47], [8.743, 0.46, 10.631], [6.974, 3.97, 9.866], [9.501, 5.181, 11.472], [5.708, 3.85, 10.884], [1.025, 2.388, 5.796], [9.637, 4.157, 6.545], [4.038, 8.484, 6.006], [7.383, 0.137, 8.421], [5.687, 0.768, 6.612], [4.708, 8.322, 10.981], [5.016, 5.153, 11.551], [10.322, 6.052, 10.389], [10.448, 8.305, 9.087], [4.722, 1.022, 9.815], [8.279, 4.487, 10.672], [1.365, 6.654, 7.734], [8.922, 6.267, 8.165], [6.282, 6.158, 11.727], [2.332, 7.834, 10.004], [2.509, 8.99, 6.112], [8.149, 7.525, 10.316], [2.26, 10.498, 5.587], [3.5, 1.104, 10.873], [4.19, 7.248, 8.382], [8.236, 1.189, 9.289], [9.948, 6.637, 5.819], [6.011, 10.142, 7.753], [7.526, 5.428, 6.125], [3.864, 7.341, 9.959], [5.747, 3.474, 6.526], [5.238, 10.134, 12.955], [4.978, 2.168, 7.066], [0.362, 1.386, 15.841], [10.436, 4.093, 12.197], [4.911, 2.234, 8.709], [9.001, 5.64, 6.673], [6.979, 8.38, 12.504], [5.216, 6.1, 6.486], [1.629, 1.094, 8.01], [0.444, 2.583, 11.927], [0.963, 3.523, 8.174], [5.372, 8.607, 12.426], [9.453, 7.073, 9.448], [6.124, 0.946, 12.483], [2.563, 0.866, 12.19], [7.608, 7.078, 11.786], [4.024, 5.835, 10.466], [4.156, 5.042, 12.888], [1.68, 10.092, 11.878], [6.573, 4.87, 8.579], [2.074, 9.091, 7.664], [7.631, 0.647, 12.941], [5.988, 0.939, 10.854], [9.988, 1.527, 12.677], [5.45, 2.183, 13.247], [9.041, 0.266, 12.209], [6.244, 4.941, 6.972], [4.938, 7.596, 7.014], [1.471, 7.997, 8.66], [6.199, 8.6, 7.286], [1.042, 6.544, 6.135], [1.518, 5.007, 5.852], [0.704, 3.779, 6.571], [9.386, 9.098, 19.255], [2.826, 7.023, 18.595], [5.793, 6.351, 21.614], [9.293, 3.828, 21.424], [5.949, 3.827, 19.237], [7.542, 5.236, 21.906], [7.538, 9.115, 23.36], [2.502, 1.906, 18.767], [5.792, 3.827, 21.422], [7.852, 7.99, 18.619], [2.292, 6.351, 21.615], [2.455, 0.404, 16.73], [4.042, 5.237, 21.906], [0.541, -0.012, 21.892], [7.545, 6.676, 23.426], [7.774, 2.666, 19.372], [9.291, 1.108, 21.606], [1.732, 7.202, 13.07], [5.76, 4.904, 17.527], [0.655, 10.385, 19.792], [5.442, 7.116, 18.734], [4.04, 9.116, 23.364], [4.042, 6.675, 23.429], [0.221, 7.678, 19.774], [5.789, 9.079, 21.41], [4.04, 3.862, 23.375], [9.292, 6.354, 21.604], [4.04, 1.42, 23.42], [9.292, 9.082, 21.408], [5.793, 7.826, 22.996], [4.975, 8.981, 15.586], [4.038, 9.967, 19.529], [2.292, 9.077, 21.41], [7.246, 6.416, 17.479], [9.272, 4.054, 19.26], [7.497, 5.154, 19.74], [1.112, 9.385, 14.766], [0.541, 5.236, 21.905], [9.292, 7.824, 22.991], [0.543, 3.862, 23.377], [0.541, 1.42, 23.422], [4.071, 4.603, 19.759], [2.292, 7.825, 22.997], [2.291, 1.103, 21.604], [7.498, 10.312, 19.719], [4.179, 0.728, 17.817], [9.292, 2.57, 23.004], [5.791, 2.569, 23.002], [0.878, 9.1, 17.684], [2.288, 3.812, 19.281], [7.54, 3.862, 23.378], [-0.081, 2.745, 18.112], [2.29, 3.827, 21.421], [5.746, 7.295, 16.237], [4.607, 7.909, 13.693], [4.04, -0.013, 21.89], [0.537, 6.675, 23.426], [5.791, 1.103, 21.608], [0.816, 0.856, 17.926], [4.132, 6.311, 17.298], [7.541, 1.42, 23.424], [1.905, 8.48, 19.409], [0.601, 4.783, 19.809], [5.436, 2.075, 18.421], [5.618, 9.701, 17.499], [0.54, 9.115, 23.362], [1.939, 4.493, 15.683], [7.541, -0.01, 21.891], [0.798, 6.486, 16.041], [9.018, 5.204, 17.66], [5.939, 8.896, 19.28], [2.292, 2.569, 23.0], [8.798, 6.231, 12.516], [3.315, 6.518, 13.572], [0.898, 8.816, 12.948], [2.964, 2.921, 15.232], [9.658, 9.337, 12.594], [7.894, 2.172, 16.609], [4.845, 0.611, 15.775], [3.326, 5.842, 15.311], [9.698, 5.768, 16.097], [1.427, 8.197, 16.142], [3.325, 8.275, 16.284], [4.272, 1.87, 14.562], [-0.173, 4.173, 15.511], [7.796, 1.244, 18.21], [8.3, 6.717, 15.833], [9.566, 2.624, 16.217], [2.971, 0.637, 13.813], [1.706, 0.518, 15.119], [9.317, 0.184, 17.958], [2.652, 4.615, 17.479]]}, "run_times": ["melt and quench of 2 cells with the learned potential PET-MAD, 64 runs (164 atoms): 2,758 to 4,999 s each on 4 vCPUs (AMD EPYC, Intel Xeon).", "r²SCAN relaxation, 128 runs (164 atoms): 114 to 558 s each on 16 vCPUs (AMD EPYC, Intel Xeon).", "HSE06 single point, 4 runs (164 atoms): 427 to 525 s each on 16 vCPUs (AMD EPYC)."]}